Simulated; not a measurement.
{"formula": "NaCeP2Se6", "space_group": "P2_1/c", "property": "the gap in a hybrid made for molecules, with unscreened exchange at long range", "method": {"name": "a long-range corrected hybrid, starting from the crystal as relaxed in r²SCAN+rVV10", "program": "dft", "settings": {"hybrid": "CAM-B3LYP"}, "run_in": "CAM-B3LYP", "as_run": ["The DFT code calculated the crystal as relaxed in r²SCAN+rVV10, with no atom moved and in its magnetic order, in CAM-B3LYP, which has 19% exact exchange at short range and 65% at long range, with parameters fitted to molecules."], "in_general": "CAM-B3LYP (Yanai et al., 2004) and LC-ωPBE (Vydrov and Scuseria, 2006) lack a crystal's screening. Spin–orbit coupling and zero-point motion are left out. Allowing for those, in our tests CAM-B3LYP's gaps were 1 to 3 eV too wide in semiconductors and main-group oxides, and LC-ωPBE's 4 to 5, reaching 5 and 7 with partly filled d shells. CAM-B3LYP was within about 1 eV in alkali halides and alkaline-earth fluorides. The DFT code gives the levels and the moments. Our own scripts find the band edges, taking levels between the k-mesh's points from a like hybrid of shorter range."}, "notes": ["The DFT code calculated the crystal as relaxed in r²SCAN+rVV10, with no atom moved and in its magnetic order, in CAM-B3LYP, which has 19% exact exchange at short range and 65% at long range, with parameters fitted to molecules."], "values": {"band_gap_by_CAM-B3LYP_in_eV": 5.72}, "structure": {"cell": {"a": 12.112, "b": 7.681, "c": 11.686, "beta": 111.77}, "sites": [["Na", "4e", 0.1426, 0.1097, 0.3767], ["Ce", "4e", 0.3422, 0.6075, 0.5877], ["P", "4e", 0.1918, 0.6125, 0.2465], ["P", "4e", 0.3187, 0.0996, 0.7479], ["Se", "4e", 0.0833, 0.5015, 0.3392], ["Se", "4e", 0.1123, 0.7, 0.0557], ["Se", "4e", 0.2042, 0.2065, 0.1257], ["Se", "4e", 0.3079, 0.6785, 0.8525], ["Se", "4e", 0.4054, 0.1957, 0.9374], ["Se", "4e", 0.4488, 0.5261, 0.183]], "relaxed_in": "r²SCAN+rVV10", "starting_structure": "a measured one from the Crystallography Open Database"}, "notes_on_the_results": {"notes": ["Band gap (CAM-B3LYP): 5.72 eV, direct, at Γ. Both edges belong to the majority spin. r²SCAN+rVV10's own gap is 0.98 eV, and direct, at the zone-boundary point k = (0.5, 0, 0). Here k is in the reciprocal axes of the conventional cell.", "Moments in CAM-B3LYP: Ce 0.99 (1.00 before) μB, with a net moment of 1.00 μB per formula unit."]}, "run_times": {"this_calculation": ["CAM-B3LYP single point (40 atoms, 9 k-points, spin-polarised): 34 min on 32 vCPUs (AMD EPYC).", "The DFT code, double-range-separated hybrid single point with band energies (40 atoms, 9 k-points, bands at 3 k-points, spin-polarised): 30 min on 32 vCPUs (AMD EPYC).", "Together these used 34 vCPU-hours."]}}